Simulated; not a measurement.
{"formula": "V3Ni2Pd2As4", "space_group": "Pm", "property": "orbital make-up of the electronic states", "method": {"name": "r²SCAN, with Löwdin's projections of the states", "program": "our DFT code", "known_error": "In our tests on 61 crystals, our DFT code and VASP agreed within 0.05 eV on a centre and 1 point on a share nine times in ten, but another choice of orbitals often changes a share by 10 to 60% of itself, and typically moves a centre by 0.1 eV, or by 0.3 for an early metal's d and 0.7 for a metal's p."}, "notes": ["Our DFT code projects the states on free atoms' orbitals, made orthogonal by Löwdin's method, and our own script averages over energy, so counts and shares are approximate.", "A shell's centre is the mean energy of the middle 80% of its filled states, over all its element's atoms, and its marks are the means around their 10% and 90% points. Its count includes its share of the bonds, so a formally empty shell has one too.", "Energies are from the Fermi level, and states are counted down to −12 eV, or −17 for V 3d, As 4s and As 4p. A shell may have gaps between its marks, so its centre is a mean and needn't be a level. Weight in a distant band can pull a mark far out, and the centre too.", "Densities of states are of both spins, and are converged to about 5%, except beside narrow peaks and in dips. Those at the Fermi level are averaged over about 0.1 eV, so beside a steep edge they take in its tail.", "The rest of the states lies in shells that aren't named, such as most elements' outer s, or in no orbital, as between the atoms. Most metals' empty p shells aren't projected on, so their neighbours' counts and shares take in part of that weight.", "The remaining notes are on the crystal's structure and ground state.", "r²SCAN can give a metal moments that are too large, or that the real one lacks, and can choose the wrong order."], "caution": "The crystal's structure or ground state is in some doubt; see the notes after the results.", "values": {"filled_shells": {"V 3d": {"electrons_per_atom": 3.9, "centre_eV": -1.89, "lower_mark_eV": -5.1, "upper_mark_eV": -0.5}, "Ni 3d": {"electrons_per_atom": 8.8, "centre_eV": -2.56, "lower_mark_eV": -4.5, "upper_mark_eV": -1.2}, "Pd 4d": {"electrons_per_atom": 9.1, "centre_eV": -3.95, "lower_mark_eV": -5.9, "upper_mark_eV": -1.9}, "As 4s": {"electrons_per_atom": 1.6, "centre_eV": -12.26, "lower_mark_eV": -13.2, "upper_mark_eV": -7.6}, "As 4p": {"electrons_per_atom": 3.8, "centre_eV": -4.49, "lower_mark_eV": -6.6, "upper_mark_eV": -1.4}}, "states_at_the_fermi_level_per_eV_per_atom": 0.49, "mean_states_per_eV_per_atom_in_ranges_from_the_fermi_level": {"−1.5 to 0 eV": 0.7, "−0.3 to 0 eV": 0.3, "0 to 0.3 eV": 0.68, "0 to 1.5 eV": 0.65}, "shares_at_the_fermi_level_percent": {"V 3d": 54, "Ni 3d": 19, "As 4p": 15, "Pd 4d": 7, "As 4s": 1, "the rest": 4}, "states_at_the_fermi_level_per_eV_per_atom_of_its_element": {"V 3d": 0.97, "Ni 3d": 0.51, "Pd 4d": 0.2, "As 4s": 0.014, "As 4p": 0.2}}, "structure": {"cell": {"a": 6.172, "b": 3.789, "c": 7.154, "beta": 90.04}, "sites": [["V", "1a", 0, 0, 0], ["V", "1a", 0.4942, 0, 0.1351], ["V", "1b", 0.562, 0.5, 0.5097], ["Ni", "1a", 0.4025, 0, 0.7695], ["Ni", "1b", 0.6526, 0.5, 0.88], ["Pd", "1a", 0.8831, 0, 0.3904], ["Pd", "1b", 0.1894, 0.5, 0.2535], ["As", "1a", 0.2851, 0, 0.4634], ["As", "1a", 0.7826, 0, 0.716], ["As", "1b", 0.2656, 0.5, 0.9133], ["As", "1b", 0.7729, 0.5, 0.1835]], "relaxed_in": "r²SCAN", "starting_structure": "a calculated one from the Open Quantum Materials Database"}, "ground_state": {"method": "r²SCAN", "program": "our DFT code", "energy_above_hull_meV_per_atom": 46, "magnetic_order": "ferrimagnetic", "kind_of_order_is_decided_in_this_method": false}, "notes_on_the_results": {"notes": ["Within 1.5 eV of the Fermi level the density of states, per eV and atom and averaged over about 0.1 eV, is highest (1.11) at −1.00 eV. Within 1.5 eV of the Fermi level it is lowest (0.28) at −0.20 eV.", "The remaining notes are on the crystal's structure and ground state.", "The magnetic order is undecided, since the lowest states are too close to rank with confidence."]}, "run_times": {"this_property": ["Our DFT code, r²SCAN single point with density of states (11 atoms, 270 k-points, 1,683-point k-mesh for the density of states, spin-polarised): 4.4 min on 16 vCPUs (Intel Xeon)."]}}